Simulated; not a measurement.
{"formula": "ScZn5", "space_group": "C2/m", "property": "relaxed structure and formation energy", "method": {"name": "r²SCAN", "program": "dft", "known_error": "On alloys and other crystals with few anions or none in our tests, it missed measured formation enthalpies by 0.05 eV per atom and volumes by 1.5% on average. Its competing phases and elements may have used any of our builds. Put on one zero, their energies agreed within 0.13 meV per atom in nine of ten, but about one magnetic run in fifty ended in another state."}, "notes": ["A learned potential took the relaxation's first steps, and DFT finished it. No distortion of lower symmetry was looked for, except any that an order of spins or orbitals brings, so the crystal may be unstable against one.", "The hull is built from a list of measured and predicted phases of these elements, in the same method. Most of those were relaxed by a learned potential and then loosely by DFT, which in a few left the potential's cell as it was.", "In our tests the cohesive energies of 22 transition metals missed by 0.4 eV per atom on average, and a compound carries its elements' errors in proportion.", "The states at the Fermi level are averaged over about 0.1 eV.", "A label such as Zn1 counts that element's sites, in the structure's order.", "The formation energy is relative to hcp Sc (ferromagnetic in r²SCAN, unlike the real metal; the moments lower that metal by about 40 meV per Sc atom) and hcp Zn."], "structure": {"cell": {"a": 7.689, "b": 4.262, "c": 5.797, "beta": 97.32}, "sites": [["Sc", "2a", 0, 0, 0], ["Zn", "2c", 0, 0, 0.5], ["Zn", "4i", 0.3097, 0, 0.7435], ["Zn", "4i", 0.3631, 0, 0.2565]], "relaxed_in": "r²SCAN", "before_relaxation": {"source": "a calculated one from the Alexandria database", "space_group": "C2/m", "cell": {"a": 7.782, "b": 4.342, "c": 5.835, "beta": 97.35}, "sites": [["Sc", "2a", 0, 0, 0], ["Zn", "2c", 0, 0, 0.5], ["Zn", "4i", 0.3108, 0, 0.748], ["Zn", "4i", 0.3616, 0, 0.2531]]}}, "values": {"formation_energy_eV_per_atom": -0.24, "energy_above_hull_meV_per_atom": 39, "cohesive_energy_eV_per_atom": 2.14, "band_gap_eV": 0.0, "states_at_fermi_level_per_eV_per_atom": 0.33, "unenhanced_sommerfeld_coefficient_mJ_per_K2_per_mol_of_atoms": 0.78, "density_g_per_cm3": 6.55, "volume_Å3_per_atom": 15.7, "magnetic_order": "none", "dimensions_of_bonding": 3, "is_polar": false, "nearest_neighbours_Å": {"Zn–Zn": 2.51, "Sc–Zn": 2.87}, "neighbours": {"Sc": "14 Zn at 2.87 to 2.99 Å", "Zn1": "12 Zn (6 at 2.61 to 2.70 and 6 at 3.03 to 3.29 Å) and 2 Sc at 2.90 Å", "Zn2": "8 Zn at 2.51 to 3.03 Å and 3 Sc (2 at 2.89 and 1 at 2.96 Å)", "Zn3": "9 Zn at 2.51 to 3.30 Å and 3 Sc (2 at 2.87 and 1 at 2.99 Å)"}, "lowest_mixture_of_other_formulas": [{"formula": "Sc3Zn17", "space_group": "Im-3", "share_of_atoms": 0.833, "formation_energy_eV_per_atom": -0.263, "structure_is_from": "the Materials Project"}, {"formula": "ScZn3", "space_group": "Pnma", "share_of_atoms": 0.167, "formation_energy_eV_per_atom": -0.359, "structure_is_by_analogy": true}], "energy_above_that_mixture_meV_per_atom": 39}, "notes_on_the_results": {"notes": ["Another structure of this formula, one built by analogy with a form of LuZn₅, in space group P6_3/mmc, lies 21 meV per atom below the crystal. That structure has a formation energy of −0.261 eV per atom and 15.6 Å³ per atom, and is listed with 36 atoms in its primitive cell. On its own mesh of k-points, that structure's gap is zero in r²SCAN.", "No lower state came from starting with parallel or opposed spins."]}, "run_times": {"relaxation_and_ground_state": ["The learned potential PET-MAD, first guess at the structure, which DFT may not use (6 atoms): 12 s on 4 vCPUs (AMD EPYC).", "r²SCAN single point, 8 runs (6 atoms): from 9 s (320 k-points, light settings) to 23 s (960 k-points) on 4 vCPUs (AMD EPYC), summing to 1.8 min.", "r²SCAN single point, 4 runs (12 atoms, spin-polarised, light settings): from 7 s (160 k-points) to 10 s (180 k-points) on 16 vCPUs (AMD EPYC), summing to 35 s.", "r²SCAN relaxation, 2 runs (6 atoms): 14 s (400 k-points, 8 steps) and 15 s (960 k-points, 5 steps) on 16 vCPUs (AMD EPYC).", "r²SCAN single point with band energies (6 atoms, 480 k-points, bands at 642 k-points): 10 s on 16 vCPUs (AMD EPYC).", "Together these used 28 vCPU-minutes."]}}